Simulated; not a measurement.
{"material": "amorphous Si₅₈Ca₁₆Ti₁₅B₁₁ oxide", "nominal_atomic_percent": {"B": 3.95, "Ca": 5.75, "O": 64.09, "Si": 20.83, "Ti": 5.39}, "how_its_cells_were_made": "The learned potential PET-MAD-S 1.6 cooled 6 melts of about 101 atoms (starting temperature 4100 to 4300 K) at 110 to 120 K/ps, with its pressure corrected to DFT's, to 45% of their starting temperature, and then to 300 K in a few ps. VASP, in r²SCAN+rVV10 without spin, then relaxed each glass's atoms and volume at 0 K. Springs kept the hot anions from pairing. So fast a quench leaves more disorder than a real glass has, and the composition may really crystallise or unmix.", "cell": "Number 4 of 6. One cell's values scatter about the glass's.", "atoms_in_the_cell": {"B": 4, "Ca": 5, "O": 65, "Si": 21, "Ti": 6}, "structure": {"method": "A learned potential's quench, last relaxed in r²SCAN+rVV10 by our DFT code.", "cubic_cell_side_angstrom": 11.185, "positions_angstrom": {"B": [[10.44, 4.69, 3.87], [6.58, 1.43, 9.8], [3.13, 3.06, 6.64], [10.51, 4.84, 10.57]], "Ca": [[4.09, 2.8, 9.73], [3.13, 0.33, 7.67], [8.43, 2.43, 0.46], [0.94, 2.7, 5.09], [1.71, 5.5, 8.2]], "O": [[7.44, 2.15, 2.31], [0.83, 0.99, 3.04], [3.55, 4.94, 9.36], [7.25, 9.7, 9.84], [10.21, 4.02, 5.14], [3.02, 9.6, 3.65], [3.93, 2.45, 7.52], [8.85, 3.55, 7.26], [0.45, 8.39, 4.35], [9.56, 6.51, 7.31], [10.72, 3.76, 0.24], [10.74, 4.72, 9.22], [3.33, 7.47, 7.67], [3.38, 1.45, 2.99], [6.92, 8.06, 6.61], [0.76, 7.85, 7.6], [7.38, 6.91, 2.93], [11.15, 3.69, 3.02], [7.96, 5.09, 9.62], [7.62, 7.33, 10.95], [10.8, 10.07, 6.4], [7.27, 9.34, 1.39], [2.4, 9.59, 6.28], [7.74, 5.01, 1.08], [5.52, 6.75, 8.61], [5.01, 9.38, 10.91], [2.07, 3.89, 6.82], [9.27, 5.12, 3.2], [3.23, 2.68, 5.24], [6.33, 2.59, 10.37], [4.63, 8.67, 5.57], [7.85, 10.49, 6.71], [2.84, 8.9, 1.16], [7.91, 2.61, 4.95], [9.11, 8.51, 5.27], [5.48, 0.53, 9.6], [9.41, 9.08, 8.43], [5.59, 2.07, 4.23], [10.11, 0.56, 8.18], [0.88, 5.59, 1.39], [6.71, 4.4, 3.48], [2.31, 7.12, 3.02], [1.25, 0.98, 6.65], [4.82, 8.0, 2.57], [9.82, 10.69, 3.67], [10.11, 6.04, 11.08], [0.23, 5.75, 4.15], [11.16, 9.94, 1.85], [9.98, 1.1, 1.33], [2.32, 0.42, 0.86], [5.1, 9.62, 8.21], [1.8, 2.95, 1.42], [7.83, 0.98, 9.45], [2.73, 9.9, 9.95], [0.5, 8.03, 0.16], [10.12, 1.57, 5.83], [2.33, 1.25, 9.57], [6.95, 9.49, 4.28], [0.4, 10.64, 10.52], [2.09, 6.92, 5.59], [5.61, 5.63, 10.89], [3.55, 7.28, 10.4], [10.18, 7.53, 2.21], [4.04, 0.17, 5.28], [9.41, 9.35, 11.11]], "Si": [[7.89, 8.89, 11.16], [10.63, 0.25, 2.45], [10.97, 9.5, 0.28], [4.11, 1.59, 4.43], [7.22, 5.76, 10.9], [7.65, 9.19, 5.71], [2.07, 1.45, 2.06], [3.25, 8.37, 2.61], [10.94, 0.46, 6.76], [1.24, 6.94, 4.22], [9.2, 2.93, 5.8], [6.93, 2.76, 3.65], [0.55, 3.98, 1.55], [7.78, 5.33, 2.7], [11.02, 6.8, 1.02], [2.15, 8.04, 6.78], [5.67, 10.1, 9.63], [1.91, 0.06, 10.51], [3.59, 9.79, 5.14], [3.49, 8.8, 10.89], [4.53, 6.13, 9.76]], "Ti": [[10.13, 8.87, 3.57], [6.54, 8.47, 2.83], [9.15, 5.08, 8.21], [8.61, 10.79, 8.37], [10.23, 8.4, 7.04], [5.21, 8.0, 7.3]]}}, "density": {"method": "The volume that VASP's r²SCAN+rVV10 gave after the learned potential's quench.", "known_error": "It was 4% from the measured density (root mean square) in 45 oxide glasses and dense films.", "g_per_cm3": 2.56}, "thermal_conductivity": {"method": "Calculated by the harmonic theory of Allen and Feldman, in r²SCAN+rVV10 without spin, by our plane-wave PAW DFT code. That relaxed the cell's atoms again at its volume, to 0.003 eV/Å, and found its force constants by perturbation theory, at 500 eV and Γ. They were interpolated to 4×4×4 wavevectors, with the long-ranged forces of the Born charges. A mode's diffusivity sums its couplings to the others by the heat flux, and we gave that sum's delta function a Gaussian's standard deviation of 1.4 meV, which is four spacings of the lower half of the modes. The modes have Bose–Einstein statistics, and the structure is frozen at every temperature. Anharmonicity, the long free paths of sound waves, any electrons' heat and a film's interfaces are left out.", "known_error": "It usually reads low, and it failed its check on films. For about 55 bulk oxide glasses at room temperature, it gave a median 0.8 of the measured value, and 0.65 to 1.1 for eight in ten. About a quarter of those were measured as diffusivities, which we multiplied by our own heat capacities. For 19 oxide and nitride films the median was 0.8 too, but that range was 0.5 to 1.6, and it predicted the changes between one laboratory's films no better than assuming none. In–Zn and In–Ga–Zn oxides read 0.45 to 0.75, and no oxide of Hf or Zr could be checked. Other temperatures are nearly unchecked, and the cold values can be much lower still, as Si₃N₄'s was at 100 K.", "at_300_k_w_per_m_k": 0.802, "along_x_y_and_z_at_300_k_w_per_m_k": [0.889, 0.766, 0.75], "by_temperature_w_per_m_k": {"100 K": 0.433, "150 K": 0.581, "200 K": 0.679, "250 K": 0.749, "300 K": 0.802, "400 K": 0.874, "500 K": 0.92, "600 K": 0.95}}, "dielectric_response": {"method": "Perturbation theory in r²SCAN+rVV10 by our DFT code, on a shifted 2×2×2 mesh, with the ions' part from the harmonic modes at Γ. One soft mode can dominate that part in a cell.", "known_error": "These weren't themselves checked against measurements. In 356 oxide cells both constants were a median 2% above those of a method in VASP, whose static constant erred by about 25% against measured oxides. That one was 1.6 to 1.8 times too high for five of nine films with much La or Zr, and only 0.4 to 0.6 of the four highest measured constants, those of Nb₂O₅, SrTa₂O₆, LaLuO₃ and a bismuth borate.", "electronic_dielectric_constant": 2.65, "static_dielectric_constant": 6.32, "mean_born_charges_e": {"B": 2.32, "Ca": 2.41, "O": -1.78, "Si": 3.35, "Ti": 3.99}}, "run_times": ["r²SCAN+rVV10 relaxation, perturbation theory with a field and Allen–Feldman sums in our DFT code (101 atoms): 503 s on 16 vCPUs (AMD EPYC)."]}